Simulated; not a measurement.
{"formula": "Sc6Pd5Au", "space_group": "Cmmm", "property": "optical response and colour of a metal", "method": {"name": "r²SCAN", "program": "dft", "known_error": "In our tests on 21 metals, its reflectance near 633 nm missed the measured one by 4 percentage points in the median, but by 19 to 28 in copper, TiN and AuAl₂, and in an earlier test by 38 in VN."}, "notes": ["The spectrum is that of independent particles, without local fields or spin–orbit coupling. The free electrons' damping isn't calculated, but taken as 0.1 eV. The transitions between bands are smeared by 0.1 eV, and their lifetimes, which would smooth peaks and dips, are left out.", "A reflectance is a flat surface's at normal incidence, and the colour is that of its mirror reflection in daylight. They and ε are means over polarisations. The film is free-standing and has that mean ε, and the sunlight is AM1.5G. The sphere is far smaller than the wavelength, and a value for a range is a mean over photon energy. The dip is the lowest clear local minimum from 390 to 750 nm, and its place is only rough.", "The lowest plasmon is taken as the first energy at which ε₁ rises through zero with an ε₂ under 2, or under 5 if that zero is sharp. The strongest peak of energy loss can lie far higher. Over 8 eV ε₁ often grazes zero, so the plasmon can be many eV wide, and another zero could have counted. Its energy hasn't been tested against measurement."], "values": {"unscreened_plasma_energy_of_free_electrons_eV": 6.2, "least_unscreened_plasma_energy_over_polarisations_eV": 6.12, "polarisation_of_plasmon_and_onset": "none, as they are those of the mean ε", "lowest_plasmon_eV": 11.06, "interband_onset_eV": null, "reflectance_percent": {"450 nm": 21, "550 nm": 40, "633 nm": 59, "650 nm": 62}, "permittivity_at_633_nm": {"ε1": -5.0, "ε2": 5.3}, "dip_in_reflectance": {"wavelength_nm": 440, "reflectance_percent": 21}, "interband_ε2": {"0.5 eV": 9.2, "0.75 eV": 6.5, "1 eV": 13, "1.25 eV": 8.0, "1.5 eV": 6.5, "2 eV": 4.7, "3 eV": 4.9, "5 eV": 13}, "plasmonic_quality_−ε1/ε2_at_633_nm": 0.94, "colour_CIELAB": {"L*": 70, "a*": 11, "b*": 28, "C*": 30}, "sunlight_absorbed_by_an_opaque_piece_percent": 37, "daylight_through_a_10_nm_film_percent": 61, "width_of_hyperbolic_range_eV": 0.0, "absorption_of_a_small_sphere_in_water_um2_per_um3": {"400 to 700 nm": 31, "700 to 1350 nm": 6.6}, "mean_interband_ε2_from_800_to_2500_nm": 8.5}, "structure": {"cell": {"a": 4.68, "b": 14.043, "c": 6.623}, "sites": [["Sc", "4k", 0, 0, 0.2468], ["Sc", "8n", 0, 0.3319, 0.2483], ["Pd", "2b", 0.5, 0, 0], ["Pd", "4i", 0, 0.1654, 0], ["Pd", "4j", 0, 0.1697, 0.5], ["Au", "2c", 0.5, 0, 0.5]], "relaxed_in": "r²SCAN", "starting_structure": "a calculated one from the Alexandria database"}, "ground_state": {"method": "r²SCAN", "program": "dft", "energy_above_hull_meV_per_atom": 4, "magnetic_order": "none"}, "notes_on_the_results": {"notes": ["The free electrons' plasma energy is 6.20 eV (6.3 along a, 6.1 along b and 6.1 along c). The mean ε₁ first rises through zero at 2.42 eV, but with an ε₂ of 4.2 that is too damped to count as a plasmon. With such a loss a zero counts only if its width is under a fifth of its energy, and this one's width is 0.90 eV. The lowest zero that is sharp, or has little loss, is the plasmon at 11.06 eV.", "Up to 8 eV, the mean ε₂ of the transitions between bands has local peaks of 13 at 1.0 eV and 16 at 4.7 eV. It is already over 1 at 0.3 eV, the lowest energy that is looked at, so no onset is given. A clear window, in which it stays under 1 just above the plasmon, is looked for only where the plasmon lies under 5 eV.", "At 633 nm, depending on the polarisation, it reflects 58% along a, 58% along b and 60% along c, a contrast of 2 points.", "Between 0.5 and 5 eV, a small sphere of it in water absorbs with its most prominent peak at 2.18 eV, where its cross-section for each volume is 46 μm² per μm³ and ε is −2.5 + 4.7i. The sphere's plasmon needs ε₁ near −3.5 and a small ε₂."]}, "run_times": {"this_property": ["r²SCAN single point with independent-particle optics (12 atoms, 270 k-points, 135-point k-mesh for the optics, 210 bands, k·p interpolation between the k-points): 2.7 min on 4 vCPUs (Intel Xeon)."]}}